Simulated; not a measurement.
{"formula": "CaAl12O19", "space_group": "P6_3/mmc", "property": "core-level binding energy in X-ray photoemission", "of": {"line": "O 1s"}, "method": {"name": "HSE06 without the valence electrons' spin–orbit coupling, with a core electron taken out of one atom in a supercell of 192 atoms, and the valence electrons relaxed (ΔSCF)", "program": "dft", "known_error": "In our tests without moments, this calculation in HSE06 missed 25 measured lines of B to Ti by 0.45 eV on average, mostly on the low side."}, "notes": ["The hole leaves the supercell charged. The DFT code adds 0.36 eV for its periodic images, with the electrons' permittivity of 3.1 that it gives in r²SCAN.", "Counted from the valence band's top, an energy tells as much of that top as of the atom's charge, and a spectrum that is counted from the Fermi level would lie higher.", "The sites of O are numbered as the structure lists them, and a value without a site is the mean over its atoms.", "The energies are the calculation's own, with no measured line to set their scale. In the supercell, the DFT code's search for a lower state of the electrons was off. Satellites, vibrations and surfaces are left out.", "The remaining notes are on the crystal's structure and ground state.", "The gap in r²SCAN is typically 20 to 30% too narrow, by our tests."], "values": {"binding_energy_from_the_valence_band_top_eV": 527.9, "binding_energy_from_the_valence_band_top_by_site_eV": {"O1": 527.97, "O2": 528.48, "O3": 526.96, "O4": 528.72, "O5": 527.33}, "counted_from": "the valence band's top"}, "structure": {"cell": {"a": 5.562, "c": 21.818}, "sites": [["Ca", "2c", "1/3", "2/3", 0.25], ["Al", "2a", 0, 0, 0], ["Al", "2b", 0, 0, 0.25], ["Al", "4f", "1/3", "2/3", 0.5283], ["Al", "4f", "1/3", "2/3", 0.6912], ["Al", "12k", 0.1683, 0.3366, 0.1095], ["O", "4e", 0, 0, 0.1502], ["O", "4f", "1/3", "2/3", 0.0546], ["O", "6h", 0.8184, 0.6368, 0.25], ["O", "12k", 0.155, 0.31, 0.5523], ["O", "12k", 0.4966, 0.9932, 0.1494]], "relaxed_in": "r²SCAN", "starting_structure": "a calculated one from the Materials Project"}, "ground_state": {"method": "r²SCAN", "program": "dft", "energy_above_hull_meV_per_atom": 2, "magnetic_order": "none"}, "notes_on_the_results": {"notes": ["The same calculation in plain r²SCAN gives a mean of 529.39 eV. Part of that difference is the core's own, and alike in all of the element's crystals."]}, "run_times": {"this_property": ["HSE06 single point (64 atoms, 12 k-points): 2.3 min on 16 vCPUs (Intel Xeon).", "r²SCAN DFPT permittivity and Born charges with their ground state (64 atoms, 32 k-points, 32-point k-mesh for the field's response in a reduced basis): 9.4 min on 16 vCPUs (Intel Xeon).", "pydefect, image-charge correction: 2 s on 4 vCPUs (AMD EPYC).", "HSE06 ΔSCF core-level binding energy from a ground state and a spin-polarised core-hole run, 5 runs (192 atoms, 4 k-points): 32 to 71 min each on 32 vCPUs (Intel Xeon), summing to 4.1 h.", "r²SCAN single point (64 atoms, 12 k-points): 28 s on 4 vCPUs (Intel Xeon).", "r²SCAN ΔSCF core-level binding energy from a ground state and a spin-polarised core-hole run, 5 runs (192 atoms, 4 k-points): 60 s to 2.2 min each on 16 vCPUs, summing to 8.3 min.", "Together these used 138 vCPU-hours."]}}